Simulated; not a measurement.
{"step": "SiH4* → SiH3* + H*", "covered_by": "Si*, 25 in the cell, or 15.8 a nm²", "face": "PtSi(011)", "about": "Part of a network of reactions for the thermal atomic layer deposition of PtSi on itself. The slab was cut from the crystal at rev-vdW-DF2's lattice (a = 5.657, b = 3.626, c = 5.967 Å), and is 8.2 Å thick, with its lowest 50% of atoms held and Si outermost. In rev-vdW-DF2 it had the lowest surface energy of 37 endings of 9 low-index faces that aren't polar, each in its smallest cell, at chemical potentials midway between those of the film's equilibria with its two neighbouring solids. In rev-vdW-DF2's tests of this slab with Cl, CO and an adatom, a finer k-mesh than the energies' moved an energy of adsorption by up to 0.02 eV (1.4%), and more held layers by 0.11 eV (9.7%), where the percentages are of those energies' mean size.", "method": "Plane-wave PAW DFT in our DFT code. rev-vdW-DF2 made the structures and vibrations, from starts that learned potentials proposed, and r²SCAN+rVV10, optB88-vdW and RPBE are single points on those structures. optB88-vdW is close kin to rev-vdW-DF2, so their agreement shows little. RPBE has no dispersion, so it binds large fragments too weakly, to the slab and to each other. A star marks what is adsorbed. Energies are electronic, with no zero-point energy unless they say so. PET-MAD ran with D3 dispersion. The slab is Pt48Si48, with its lowest 48 atoms held, in a cell of 1.58 nm² by 27.5 Å, with a dipole correction. Its k-mesh is 2×2 shifted for structures and 2×2 shifted for energies, which are extrapolated from a Gaussian smearing of 0.2 eV. Each energy had a search for lower electronic states. rev-vdW-DF2's also tested for a magnet, and the other methods have spin only where it found one. In a bond or a structure the slab's atoms are marked (s) and the layer's (l), and z is from the slab's highest atom under the layer alone. Atoms count as bonded within 1.22 times the sum of their covalent radii plus 0.1 Å, and hollows of different stacking aren't told apart. Wavenumbers are with the slab held still, so by the reduced mass the stretch of a bond to one of its atoms is too low, by up to about half where that atom is much the lighter. The layer is held still too, so the stretch of a heavy atom's bond to one of its light atoms can be several times too low. The layer serves as the surface. Its atoms stay near their places in the lowest arrangement found in which all touch the slab, and none of the slab's moves by over about 1.8 Å. Each energy is taken against that layer alone. Whatever the equation names is added to the whole layer. Whether such a layer would form, or last at a process's temperature, isn't tested here. Each reactant and product is at its lowest found, in a cell of its own with the whole layer. But SiH4* was sought by landing the free molecule, so a lower form may lie behind a barrier. A path may pass through such a form, and the values still count from the given one.", "the_layer_alone_in_rev-vdW-DF2": {"copies_by_their_bonds": {"Si to 1 Pt and 1 Si": 13, "Si to 1 Si": 7, "Si to 1 Pt and 2 Si": 2, "Si to 2 Pt and 1 Si": 2, "no bond to the slab": 1}, "contacts_of_bonding_length_between_copies": {"Si–Si": 39}, "it_rebuilds_the_face": "It moves atoms of the slab by up to about 0.8 Å."}, "search": "The learned potential PET-MAD began 18 scans and 40 guesses with the bonds half made, and refined the lowest. DFT tried 3 of its lowest paths, and a lower one may exist. Moves between sites are taken to be faster than the step.", "known_errors": ["Against 15 barriers of small molecules on Ru, Rh, Ir and NiAl, derived from measurements (three are those of functionals that match molecular beams, one of them RPBE), the mean absolute error was 0.41 eV (46% of the mean size) in rev-vdW-DF2, 0.50 (55%) in r²SCAN+rVV10, 0.35 (39%) in optB88-vdW and 0.16 (18%) in RPBE. On average rev-vdW-DF2 put the 7 from the gas 0.56 eV (77%) too low, the 5 splittings on the surface 0.29 eV (31%) too low and the 3 recombinations 0.28 eV (22%) too high. In rev-vdW-DF2, 29 differences between them of over 0.2 eV (0.87 on average) were 58% off, and 86% had the right sign. So rev-vdW-DF2 missed our pass mark (0.2 eV and 25%, with differences under 50% off and 85% right in sign). RPBE met it. Trends between faces are barely tested. No measured case had a halogen, a precursor or a large ligand, or was on Mo or a silicide.", "That check is of clean faces. Among spectators only two values were checked, water's binding among O on Ru and CO's barrier to burning among O on Rh (with 0.44 of a layer, against the measured 0.5), and the mean absolute error was 0.18 eV (20% of the mean size) in rev-vdW-DF2, 0.33 (37%) in r²SCAN+rVV10, 0.18 (21%) in optB88-vdW and 0.27 (30%) in RPBE. These are too few for a pass.", "A lower arrangement may exist. A fragment that is no step's reactant has seldom had such a start.", "Of 161 random states and tops on covered faces, a search twice as long from another seed found one lower by over 0.1 eV for 29 (18%), by 1.12 eV at most, and only a higher one for 25. It found one for 1 of the 2 that had none.", "In 14 random cases with no spin in the narrower cells, VASP's r²SCAN+rVV10 gave the saddles' heights over their two ends within 0.008 eV of this program's on average (1.0% of their mean size), and 0.04 eV at worst."], "outcome": "The top is a saddle that was converged on DFT's forces, with a negative curvature along its mode. DFT relaxations from its two sides gave the structures before and after it. Those could stop at 0.05 eV/Å, so either may be a shelf and no true minimum.", "top_above_the_reactants_eV": {"covered": {"rev-vdW-DF2": 0.56, "r²SCAN+rVV10": 0.53, "optB88-vdW": 0.57, "RPBE": 0.62, "range": "0.09 eV, 16% of their mean size (0.04 eV without RPBE)"}, "clean": {"rev-vdW-DF2": 0.4, "r²SCAN+rVV10": 0.3, "optB88-vdW": 0.49, "RPBE": 0.53}}, "top_above_the_free_molecule_eV": {"covered": {"rev-vdW-DF2": 0.3, "r²SCAN+rVV10": 0.27, "optB88-vdW": 0.26, "RPBE": 0.75, "range": "0.49 eV, 124% of their mean size (0.04 eV without RPBE)", "signs": "agree"}, "clean": {"rev-vdW-DF2": 0.18, "r²SCAN+rVV10": 0.06, "optB88-vdW": 0.21, "RPBE": 0.65}}, "top_above_the_products_eV": {"covered": {"rev-vdW-DF2": 1.81, "r²SCAN+rVV10": 1.75, "optB88-vdW": 2.05, "RPBE": 1.7, "range": "0.35 eV, 19% of their mean size (0.30 eV without RPBE)"}, "clean": {"rev-vdW-DF2": 1.72, "r²SCAN+rVV10": 1.92, "optB88-vdW": 1.75, "RPBE": 1.84}}, "reaction_energy_eV": {"covered": {"rev-vdW-DF2": -1.25, "r²SCAN+rVV10": -1.22, "optB88-vdW": -1.48, "RPBE": -1.09, "range": "0.39 eV, 31% of their mean size (0.26 eV without RPBE)", "signs": "agree"}, "clean": {"rev-vdW-DF2": -1.32, "r²SCAN+rVV10": -1.63, "optB88-vdW": -1.26, "RPBE": -1.31}}, "rise_of_the_top_from_the_clean_face_eV": {"rev-vdW-DF2": 0.12, "r²SCAN+rVV10": 0.21, "optB88-vdW": 0.05, "RPBE": 0.09, "range": "0.16 eV, 136% of their mean size (0.16 eV without RPBE)", "signs": "agree"}, "rates": {"about": "By transition-state theory, at kT/h over the highest in free energy of the top and the two sides, with no tunnelling, diffusion or count of equivalent paths. Where two fragments meet, a constant is per site, and is to be multiplied by both coverages. The adsorbate's atoms vibrate harmonically on a rigid slab, with imaginary modes and those under 50 cm⁻¹ raised to that, which understates the entropy of what is loosely bound. They leave out the layer's own vibrations and the entropy of its arrangements.", "°C": [200, 300, 400], "forward": {"rev-vdW-DF2_zero_point_change_to_the_top_eV": -0.06, "rev-vdW-DF2_prefactor_over_the_top_at_300_°C_per_s": "1.9e+11", "log10_rate_constant_per_s": {"rev-vdW-DF2": [5.9, 6.8, 7.5], "r²SCAN+rVV10": [6.3, 7.1, 7.7], "optB88-vdW": [5.8, 6.8, 7.4], "RPBE": [5.4, 6.4, 7.1], "range": [0.9, 0.7, 0.6], "range_without_RPBE": [0.5, 0.3, 0.3]}}, "backward": {"rev-vdW-DF2_zero_point_change_to_the_top_eV": -0.06, "rev-vdW-DF2_prefactor_over_the_top_at_300_°C_per_s": "2.8e+12", "log10_rate_constant_per_s": {"rev-vdW-DF2": [-6.3, -3.0, -0.7], "r²SCAN+rVV10": [-5.6, -2.4, -0.2], "optB88-vdW": [-8.8, -5.0, -2.4], "RPBE": [-5.1, -2.0, 0.2], "range": [3.7, 3.0, 2.6], "range_without_RPBE": [3.2, 2.6, 2.2]}}, "from_the_gas": {"about": "Of an ideal gas that is trapped at every collision, and then either leaves or takes this step, on 15 sites a nm².", "collisions_per_site_and_s_at_10_Pa": [14000.0, 13000.0, 12000.0], "log10_chance_per_collision": {"rev-vdW-DF2": [-5.6, -4.9, -4.4], "r²SCAN+rVV10": [-5.2, -4.6, -4.2], "optB88-vdW": [-5.1, -4.5, -4.1], "RPBE": [-10.3, -8.8, -7.8], "range": [5.2, 4.3, 3.7], "range_without_RPBE": [0.5, 0.4, 0.3]}}}, "in_rev-vdW-DF2": {"apart": {"SiH4*": "no bond to the slab", "H*": "H to 1 Si", "SiH3*": "Si to 1 Si"}, "along_the_path": {"before": {"eV_against_the_top_on_the_structures_mesh": -0.55, "parting_Si1–H5_Å": 1.5, "bonded": "no bond to the slab"}, "top": {"eV_against_the_top_on_the_structures_mesh": 0.0, "parting_Si1–H5_Å": 1.72, "bonded": "Si to 1 Si; H to 1 Si"}, "after": {"eV_against_the_top_on_the_structures_mesh": -1.18, "parting_Si1–H5_Å": 3.0, "bonded": "Si to 1 Si; H to 1 Si"}}, "at_the_top": {"bonds_to_the_slab_Å": {"Si1–Si(l)": [2.71], "H5–Si(l)": [1.69]}, "own_bonds_Å": {"Si1–H2": 1.49, "Si1–H3": 1.5, "Si1–H4": 1.51, "Si1–H5": 1.72}, "bader_charge_e": -0.24, "bader_charges_e": {"Si1": 2.29, "H2": -0.64, "H3": -0.64, "H4": -0.64, "H5": -0.61}, "work_function_eV": {"the_layer_alone": 4.58, "with_it": 4.55}, "wavenumbers_cm-1": "240i 58 117 173 307 457 621 713 802 886 969 1412 2054 2080 2143", "structure_Å": "Si1 0.00 0.00 4.46; H2 0.06 1.42 4.92; H3 -1.39 -0.56 4.43; H4 0.66 -0.81 5.55; H5 1.41 -0.40 3.56; Si(l) -0.48 0.99 1.99; Si(l) 2.26 -0.60 2.12"}}, "notes": ["SiH4* is taken as it lands from the gas, with no full bond from its Si to the slab. A form with one may be much lower, and may be the one in which it lands on another face.", "In RPBE the reactant lies above the free molecule at this structure, so barriers and rates from that state mean little there."], "doubts": ["Some of these results are doubtful; see the notes after them."], "notes_on_the_results": {"doubts": ["H* moves distant atoms of the slab or the layer by up to 0.87 Å, so its energy may include a change of the face itself.", "In rev-vdW-DF2 1 of 5 starts of H* didn't stay as they were. The lowest of those moved an atom of the surface by 1.7 Å, 0.22 eV below the given state, which may be short-lived.", "SiH3* moves distant atoms of the slab or the layer by up to 0.88 Å, so its energy may include a change of the face itself."]}, "run_times": ["a search for a fragment's layers with the learned potential PET-MAD (124 atoms): 2,722 s on 16 vCPUs (AMD EPYC).", "anneals by molecular dynamics, and relaxations with a learned potential, and not DFT (121 atoms): 119 s on one shared H100.", "relaxations with a learned potential, and not DFT (121 atoms): 1 s on one shared H100.", "rev-vdW-DF2 relaxation of a slab in our DFT code, 5 runs (121 atoms): 119 to 180 s each on 16 vCPUs (AMD EPYC).", "rev-vdW-DF2 single point on a slab in our DFT code, with a search for lower electronic states, 4 runs (121 to 126 atoms): 43 to 941 s each on 16 vCPUs (AMD EPYC, Intel Xeon).", "a search for a fragment's poses with the learned potential PET-MAD (126 atoms): 257 s on 16 vCPUs (AMD EPYC).", "a search for a step's saddles with the learned potential PET-MAD (126 atoms): 1,920 s on 16 vCPUs (Intel Xeon).", "rev-vdW-DF2 search for a saddle and its ends in our DFT code, with the learned potential PET-MAD choosing the steps (126 atoms): 1,161 s on 16 vCPUs (AMD EPYC).", "r²SCAN+rVV10 single point on a slab in our DFT code, with a search for lower electronic states, 2 runs (121 to 126 atoms): 398 to 536 s each on 16 vCPUs (Intel Xeon).", "optB88-vdW single point on a slab in our DFT code, with a search for lower electronic states, 2 runs (121 to 126 atoms): 41 to 176 s each on 16 vCPUs (AMD EPYC, Intel Xeon).", "RPBE single point on a slab in our DFT code, with a search for lower electronic states, 2 runs (121 to 126 atoms): 40 to 62 s each on 16 vCPUs (Intel Xeon).", "rev-vdW-DF2 force constants of an adsorbate by finite differences in our DFT code (126 atoms): 543 s on 16 vCPUs (AMD EPYC)."]}